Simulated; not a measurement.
{"formula": "Y3Ni8Al", "space_group": "R3m", "property": "orbital make-up of the electronic states", "method": {"name": "r²SCAN, with Löwdin's projections of the states", "program": "our DFT code", "known_error": "In our tests on 61 crystals, our DFT code and VASP agreed within 0.05 eV on a centre and 1 point on a share nine times in ten, but another choice of orbitals often changes a share by 10 to 60% of itself, and typically moves a centre by 0.1 eV, or by 0.3 for an early metal's d and 0.7 for a metal's p."}, "notes": ["Our DFT code projects the states on free atoms' orbitals, made orthogonal by Löwdin's method, and our own script averages over energy, so counts and shares are approximate.", "A shell's centre is the mean energy of the middle 80% of its filled states, over all its element's atoms, and its marks are the means around their 10% and 90% points. Its count includes its share of the bonds, so a formally empty shell has one too.", "Energies are from the Fermi level, and states are counted down to −12 eV, or −17 for Y 4d and Al 3p. A shell may have gaps between its marks, so its centre is a mean and needn't be a level. Weight in a distant band can pull a mark far out, and the centre too.", "Densities of states are of both spins, and are converged to about 5%, except beside narrow peaks and in dips. Those at the Fermi level are averaged over about 0.1 eV, so beside a steep edge they take in its tail.", "The rest of the states lies in shells that aren't named, such as most elements' outer s, or in no orbital, as between the atoms. Most metals' empty p shells aren't projected on, so their neighbours' counts and shares take in part of that weight.", "The d shell of Y is wide enough to take in part of the neighbours' states, so its weight in the filled states and at the Fermi level can be too high."], "values": {"filled_shells": {"Y 4d": {"electrons_per_atom": 2.4, "centre_eV": -2.72, "lower_mark_eV": -5.0, "upper_mark_eV": -0.8}, "Ni 3d": {"electrons_per_atom": 8.9, "centre_eV": -1.94, "lower_mark_eV": -3.3, "upper_mark_eV": -0.7}, "Al 3p": {"electrons_per_atom": 2.3, "centre_eV": -3.51, "lower_mark_eV": -5.8, "upper_mark_eV": -1.1}}, "states_at_the_fermi_level_per_eV_per_atom": 0.74, "mean_states_per_eV_per_atom_in_ranges_from_the_fermi_level": {"−1.5 to 0 eV": 1.6, "−0.3 to 0 eV": 0.81, "0 to 0.3 eV": 0.66, "0 to 1.5 eV": 0.58}, "shares_at_the_fermi_level_percent": {"Ni 3d": 62, "Y 4d": 15, "Al 3p": 7, "the rest": 17}, "states_at_the_fermi_level_per_eV_per_atom_of_its_element": {"Y 4d": 0.43, "Ni 3d": 0.68, "Al 3p": 0.58}}, "structure": {"cell": {"a": 4.951, "c": 24.247}, "sites": [["Y", "3a", 0, 0, 0], ["Y", "3a", 0, 0, 0.128], ["Y", "3a", 0, 0, 0.5122], ["Ni", "3a", 0, 0, 0.3161], ["Ni", "3a", 0, 0, 0.8164], ["Ni", "9b", 0.1684, 0.8316, 0.398], ["Ni", "9b", 0.1676, 0.8324, 0.902], ["Al", "3a", 0, 0, 0.6357]], "relaxed_in": "r²SCAN", "starting_structure": "a calculated one from the Alexandria database"}, "ground_state": {"method": "r²SCAN", "program": "our DFT code", "energy_above_hull_meV_per_atom": 55, "magnetic_order": "none"}, "notes_on_the_results": {"notes": ["Within 1.5 eV of the Fermi level the density of states, per eV and atom and averaged over about 0.1 eV, is highest (3.33) at −1.15 eV. It stays above half of that from −1.38 to −0.73 eV. Within 1.5 eV of the Fermi level it is lowest (0.37) at +0.70 eV."]}, "run_times": {"this_property": ["Our DFT code, r²SCAN single point with density of states (12 atoms, 9×9×9 k-mesh, 16×16×16 k-mesh for the density of states): 67 s on 16 vCPUs (AMD EPYC)."]}}